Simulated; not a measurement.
{"formula": "C4H8CdO6", "space_group": "P2_1/c", "property": "band gap", "method": {"name": "HSE06, without phonons or spin–orbit coupling, but for the values that name the coupling", "program": "dft"}, "caution": "The crystal's structure or ground state is in some doubt; see the notes after the results.", "structure": {"cell": {"a": 7.104, "b": 14.671, "c": 7.925, "beta": 126.21}, "sites": [["Cd", "4e", 0.1012, 0.1971, 0.094], ["H", "4e", 0.0451, 0.5044, 0.199], ["H", "4e", 0.2299, 0.6597, 0.8281], ["H", "4e", 0.2526, 0.5738, 0.7256], ["H", "4e", 0.2638, 0.5687, 0.4076], ["H", "4e", 0.2907, 0.497, 0.0563], ["H", "4e", 0.406, 0.0595, 0.791], ["H", "4e", 0.4475, 0.1923, 0.941], ["H", "4e", 0.5462, 0.21, 0.8107], ["C", "4e", 0.0775, 0.6387, 0.12], ["C", "4e", 0.1856, 0.5523, 0.2444], ["C", "4e", 0.3613, 0.5082, 0.2199], ["C", "4e", 0.4169, 0.0621, 0.1857], ["O", "4e", 0.0293, 0.1915, 0.3345], ["O", "4e", 0.0899, 0.6586, -0.0269], ["O", "4e", 0.2381, 0.6414, 0.7141], ["O", "4e", 0.2755, 0.0398, 0.2258], ["O", "4e", 0.3765, 0.1297, 0.0695], ["O", "4e", 0.4574, 0.2375, 0.8552]], "relaxed_in": "r²SCAN+rVV10", "starting_structure": "a measured one from the Crystallography Open Database"}, "values": {"band_gap_eV": 6.33, "gap_type": "direct", "valence_top_at": "Γ", "conduction_bottom_at": "Γ", "least_direct_gap_eV": 6.33, "band_gap_with_spin_orbit_eV": 6.33}, "ground_state": {"method": "r²SCAN+rVV10", "program": "dft", "energy_above_hull_meV_per_atom": 70, "band_gap_eV": 5.05, "magnetic_order": "none"}, "notes_on_the_results": {"notes": ["Spin–orbit coupling doesn't change the gap in r²SCAN on this structure, and so is taken not to change HSE06's.", "The remaining notes are on the crystal's structure and ground state.", "The crystal's relaxation moved far from the starting structure.", "Its volume ends 8% smaller than in the measured structure from which it began. The calculation leaves out thermal and zero-point expansion."], "on_the_method": {"known_error": "In our tests on 19 crystals other than halides to which it gave over 6 eV, HSE06 missed the measured gap, mostly an edge of absorption, by 0.65 eV on average, and was usually too narrow."}}, "run_times": {"this_property": ["HSE06 single point with band energies (76 atoms, 10 k-points, bands at 6 k-points): 27 s on 32 vCPUs (AMD EPYC).", "r²SCAN single point, 2 runs (76 atoms): 16 s (18 k-points) and 26 s (60 k-points) on 16 vCPUs (AMD EPYC).", "r²SCAN single point with band energies, 2 runs (76 atoms, 18 k-points): 13 s (bands at 5 k-points) and 40 s (bands at 57 k-points) on 16 vCPUs (AMD EPYC).", "r²SCAN+SOC single point with band energies (76 atoms, 18 k-points, with a search for the band edges over many further k-points): 2.3 min on 16 vCPUs (AMD EPYC).", "Together these used 77 vCPU-minutes.", "Of these, the runs added for a study of the band edges with spin–orbit coupling (methods run: r²SCAN, r²SCAN+SOC) used 63 vCPU-minutes.", "A calculation may also rest on runs that weren't added for it."]}}